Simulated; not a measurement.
{"formula": "YAgSe2", "space_group": "P2_12_12_1", "property": "point defect", "of": {"defect": "Y on Ag's site"}, "method": {"name": "r²SCAN supercell at one k-point, searched from several starting structures in PBEsol, corrected for its size, and set against HSE06's band edges", "program": "VASP 6.6.1, with our DFT code for the band edges and the permittivity, and pydefect 0.10.1 for the correction"}, "notes": ["Charges from +2 to 0 were calculated, in a supercell of 64 atoms whose images lie 10.9 Å apart. There, at one mean-value k-point, away from Γ, VASP relaxed 13 defect structures with PBEsol, and then, with r²SCAN, the best at each charge that the defect held. A relaxation stops, often at its first step in the second functional, once it is predicted to gain under 4 meV more in the first or 8 meV in the second, and that gain is counted. One that runs out of steps may have up to 50 meV left. The size correction (after Kumagai and Oba) uses a static permittivity of 14.6 to 17.3 by axis.", "The remaining notes are on the crystal's structure and ground state.", "A real form can lie above another if it is made at high pressure or temperature. DFT can also misrank two forms, as r²SCAN puts rutile above anatase, and hcp Co above bcc.", "r²SCAN puts Cu's and Ag's filled d levels too high, so such a compound's gap is typically 0.6 to 1.1 eV too narrow, and can close."], "caution": "Some of these results are doubtful; see the notes after them.", "values": {"host_band_gap_eV": 2.06, "stable_charges": null, "transition_levels": [{"charges": "+2/+1", "above_valence_band_eV": null, "below_conduction_band_eV": null}, {"charges": "+1/0", "above_valence_band_eV": null, "below_conduction_band_eV": null}], "formation_energy_with_fermi_level_at_valence_band_top_eV": {"+2": -0.1, "+1": null, "0": 3.4}, "formation_energy_with_fermi_level_in_mid_gap_eV": null, "growth_for_these_energies": {"favours_the_defect": "most", "chemical_potentials_from_elements_at_0_K_eV": {"Y": -4.88, "Ag": 0.0}, "in_equilibrium_with": ["elemental Ag", "solid Y₂Se₃ from the Materials Project"]}, "opposite_growth": {"chemical_potentials_from_elements_at_0_K_eV": {"Y": -5.43, "Ag": -0.18}, "in_equilibrium_with": ["solid Ag₂Se from the Materials Project", "solid AgSe₂ (structure by analogy)"], "adds_to_formation_energy_eV": 0.38}, "unpaired_electrons": {"+2": 0, "+1": 1, "0": 0}}, "structure": {"cell": {"a": 4.243, "b": 6.821, "c": 13.787}, "sites": [["Ag", "4a", 0.005, 0.2051, 0.3743], ["Y", "4a", 0.2302, 0.7055, 0.3725], ["Se", "4a", 0.2305, 0.5905, 0.7262], ["Se", "4a", 0.2349, 0.991, 0.5258]], "relaxed_in": "r²SCAN", "starting_structure": "a calculated one from the Materials Project"}, "ground_state": {"method": "r²SCAN", "program": "our DFT code", "energy_above_hull_meV_per_atom": 10, "magnetic_order": "none"}, "notes_on_the_results": {"notes": ["Aligned by the mean electrostatic potential, HSE06's valence-band top lies 0.33 eV below r²SCAN's, and its conduction-band bottom 0.16 eV above r²SCAN's, whose gap is 1.57 eV with the supercell's settings. Unless it is said below, a deep level stays put while those edges move, so its depth changes by that edge's shift.", "The charges' crossing (+2/0) lies 1.75 eV above the valence-band top.", "At a charge of +2, it has 6 Se at 2.72 to 3.22 Å, where Ag had 4 Se at 2.71 to 2.74 Å, and lies 1.0 Å off the site. At a charge of 0, it has 6 Se at 2.78 to 3.10 Å, where Ag had 4 Se at 2.71 to 2.74 Å, and lies 1.0 Å off the site. At a charge of +1 the defect has the localised electron. It is shared by two Y, which close from 4.13 to 3.52 Å and hold 33% and 16% of its orbital.", "The following capture's numbers are only for information, and aren't settled, since the energy of one of its two charges isn't. At a charge of +1 the defect can capture a hole from the valence-band top, which frees 1.59 eV. The atoms then rearrange, by 23.9 amu^½ Å in mass-weighted distance, and give 0.33 eV to phonons, so the emission peaks at 1.26 eV. Of that relaxation, 0.14 eV is the correction for the cell's size, mostly for the ions' polarisation beyond it. The motion and its forces are only those within the cell. An atom moves by 1.5 Å or more, so that distance is too long if a like site lies nearer. By the forces that set off that motion, the phonons' mean energy is 17 meV, and so the Huang–Rhys factor is 19. That makes the band 0.18 eV wide at half its height in the cold, and 0.31 eV at 300 K. The two states' parabolas cross 1.2 eV up, which is the classical barrier to capture without light. Any error in HSE06's gap passes into these energies.", "No run was made at a negative charge, since the search stops where PBEsol shows no level of the defect's own for more electrons, so such a state isn't ruled out.", "At a charge of +1 the electron is loosely trapped. In our tests such ones came out up to 1.1 eV deeper than in HSE06, so that charge's energy and levels aren't settled. That charge may be the lowest in mid-gap, so the energy there isn't settled.", "These numbers aren't settled, and are only for information. The charges that came out stable are +2, +1 and 0. With the Fermi level at the valence-band top, the formation energy came out at 1.48 eV at a charge of +1. A localised carrier's energy is from an orbital of the distorted cell without it, and moves with its band edge from r²SCAN to HSE06. Counted from the valence-band top, the runs put the level (+2/+1) at 1.59 eV and the level (+1/0) at 1.91 eV. In mid-gap the formation energy came out at 1.95 eV.", "With the Fermi level less than 0.05 eV above the valence-band top its energy is below zero, so it would form until it had pushed the Fermi level back.", "Only the nearest neighbours are listed, so longer bonds may be left out. Where Y has a partly filled d shell, its levels are less sure, since r²SCAN misplaces such a shell.", "The remaining notes are on the crystal's structure and ground state.", "The crystal lies 10 meV per atom above another structure of this formula, one built by analogy with a form of YAgTe₂, in space group P-42_1m."], "on_the_method": {"known_error": "This sort of defect wasn't checked systematically, but donors' levels deeper than 0.1 eV were 0.4 eV from measured ones on average, and anion vacancies' 0.6 eV; formation energies were 0.5 eV off for Schottky and Frenkel pairs, nearly all in halides, and a like calculation of neutral oxygen vacancies was 0.8 eV off."}}, "run_times": {"this_property": ["Our DFT code, r²SCAN single point (16 atoms, 24 k-points): 18 s on 4 vCPUs (AMD EPYC).", "Our DFT code, HSE06 single point with band energies (16 atoms, 24 k-points, bands at 2 k-points): 3.4 min on 16 vCPUs (AMD EPYC).", "Our DFT code, r²SCAN single point with band energies (16 atoms, 64 k-points, bands at 4 k-points): 32 s on 4 vCPUs (AMD EPYC).", "Our DFT code, r²SCAN DFPT Γ-point phonons, permittivity and Born charges with their ground state (16 atoms, 48 k-points, further k-points of its own for the field's response): 3.0 min on 16 vCPUs (AMD EPYC).", "pydefect, finite-size charge corrections, 14 runs: 2 to 5 s each on 4 vCPUs (AMD EPYC), summing to 35 s.", "Its runs, timed or not, include those on the perfect crystal, and any on an element, but not those behind its hull of competing phases."]}}